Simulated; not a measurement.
{"formula": "K2NaTlCl6", "space_group": "P2_1/c", "property": "relaxed structure and formation energy", "method": {"name": "r²SCAN+rVV10", "program": "dft"}, "notes": ["A learned potential took the relaxation's first steps, and DFT finished it. No distortion of lower symmetry was looked for, except any that an order of spins or orbitals brings, so the crystal may be unstable against one.", "The values with spin–orbit coupling rest on a further run, with no atom moved. All the others leave it out.", "The hull is built from a list of measured and predicted phases of these elements, in the same method. Most of those were relaxed by a learned potential and then loosely by DFT, which in a few left the potential's cell as it was.", "Without spin–orbit coupling, which lowers free atoms of Tl, Pb, Bi and Po, the cohesive energy is too high.", "A label such as Cl1 counts that element's sites, in the structure's order.", "The formation energy is relative to bcc K, bcc Na, hcp Tl and Cl₂ molecules.", "The gap of a halide in r²SCAN+rVV10 is typically 25 to 35% too narrow, by our tests."], "caution": "Some of these results are doubtful; see the notes after them.", "values": {"formation_energy_eV_per_atom": -1.767, "energy_above_hull_meV_per_atom": 0, "cohesive_energy_eV_per_atom": 3.09, "band_gap_eV": 2.83, "gap_is_direct": false, "least_direct_gap_eV": 2.91, "density_g_per_cm3": 3.2, "volume_Å3_per_atom": 26.91, "magnetic_order": "none", "formation_energy_with_spin_orbit_eV_per_atom": -1.757, "band_gap_with_spin_orbit_eV": 2.84, "least_direct_gap_with_spin_orbit_eV": 2.91, "dimensions_of_bonding": 3, "is_polar": false, "nearest_neighbours_Å": {"Tl–Cl": 2.59, "Na–Cl": 2.72, "K–Cl": 3.11}, "neighbours": {"K": "8 Cl at 3.11 to 3.53 Å [1 more Cl at 4.10 Å]", "Na": "6 Cl (2 at 2.72, 2 at 2.75 and 2 at 2.77 Å) [NaCl₆ octahedron]", "Tl": "6 Cl (2 at 2.59, 2 at 2.60 and 2 at 2.61 Å) [TlCl₆ octahedron]", "Cl1": "1 Tl at 2.60 Å, 1 Na at 2.77 Å and 3 K (1 at 3.11, 1 at 3.30 and 1 at 3.53 Å)", "Cl2": "1 Tl at 2.61 Å, 1 Na at 2.75 Å and 3 K (1 at 3.14, 1 at 3.32 and 1 at 3.52 Å)", "Cl3": "1 Tl at 2.59 Å, 1 Na at 2.72 Å and 2 K at 3.11 and 3.12 Å"}, "lowest_mixture_of_other_formulas": [{"formula": "K3TlCl6", "space_group": "P2_1/c", "share_of_atoms": 0.5, "formation_energy_eV_per_atom": -1.805, "structure_is_by_analogy": true}, {"formula": "KTlCl4", "space_group": "I4_1/a", "share_of_atoms": 0.3, "formation_energy_eV_per_atom": -1.424, "structure_is_from": "the Materials Project"}, {"formula": "NaCl", "space_group": "Fm-3m", "share_of_atoms": 0.2, "formation_energy_eV_per_atom": -2.147, "structure_is_from": "the Materials Project"}], "energy_above_that_mixture_meV_per_atom": -7}, "structure": {"cell": {"a": 7.041, "b": 7.494, "c": 12.356, "beta": 124.35}, "sites": [["K", "4e", 0.2222, 0.081, 0.7506], ["Na", "2a", 0, 0, 0], ["Tl", "2d", 0.5, 0, 0.5], ["Cl", "4e", 0.1473, 0.1867, 0.4504], ["Cl", "4e", 0.269, 0.7037, 0.4509], ["Cl", "4e", 0.3572, 0.0213, 0.2564]], "relaxed_in": "r²SCAN+rVV10", "before_relaxation": {"source": "a calculated one from the Alexandria database", "space_group": "P2_1/c", "cell": {"a": 7.294, "b": 7.649, "c": 12.656, "beta": 124.57}, "sites": [["K", "4e", 0.2248, 0.0722, 0.7483], ["Na", "2a", 0, 0, 0], ["Tl", "2d", 0.5, 0, 0.5], ["Cl", "4e", 0.1586, 0.1907, 0.4508], ["Cl", "4e", 0.261, 0.7118, 0.4477], ["Cl", "4e", 0.3591, 0.0278, 0.2579]]}}, "notes_on_the_results": {"notes": ["Through its 6 Cl, Na shares corners with 6 Tl. Through its 6 Cl, Tl shares corners with 6 Na. That count leaves out K.", "Learned potentials relaxed some other structures of this formula and put them higher, and DFT didn't calculate them, so one may still be lower.", "No moments survive from a start with parallel spins.", "The band gap is indirect, from the zone-boundary point k = (0.5, 0, 0) to Γ. The least direct gap lies at Γ. Here k is in the reciprocal axes of the conventional cell."], "on_the_method": {"known_error": "On compounds with a large volume per atom in our tests, it missed measured formation enthalpies by 0.06 eV per atom and volumes by 1.7% on average. Its competing phases and elements may have used any of our builds. Put on one zero, their energies agreed within 0.13 meV per atom in nine of ten, but about one magnetic run in fifty ended in another state."}}, "run_times": {"relaxation_and_ground_state": ["The learned potential PET-MAD, first guess at the structure, which DFT may not use (20 atoms): 25 s on 4 vCPUs (Intel Xeon).", "r²SCAN+rVV10 single point, 2 runs (20 atoms): 6 s (24 k-points, spin-polarised) and 6 s (72 k-points) on 16 vCPUs (AMD EPYC).", "r²SCAN+rVV10 single point (20 atoms, 12 k-points): 18 s on 4 vCPUs (Intel Xeon).", "r²SCAN+rVV10 relaxation (20 atoms, 24 k-points, 5 steps): 14 s on 16 vCPUs (Intel Xeon).", "r²SCAN+rVV10 single point with band energies, 2 runs (20 atoms, 24 k-points): 14 s (bands at 40 k-points) and 26 s (bands at 54 k-points) on 16 vCPUs (Intel Xeon).", "r²SCAN+rVV10+SOC single point with band energies (20 atoms, 12 k-points, bands at 13 k-points): 17 s on 16 vCPUs (Intel Xeon).", "Together these used 25 vCPU-minutes."]}}